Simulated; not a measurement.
{"series": "Loss of OtBu from M(NMe2)3(OtBu) as a radical, in the gas", "what_changes": "the central atom, M", "about": "These values are gathered from the members' own records, and the series may have further members that aren't given here. A pair of members is compared in the methods that have both. The methods disagree on it if two put it in opposite orders, each by more than any stated margin, and it's otherwise too close to tell if one is within that margin. Signs are counted likewise. A percentage is null where the mean size is within the margin. Agreement between methods doesn't show that they're right.", "quantities": [{"quantity": "the reaction's enthalpy at 298 K, in kJ/mol", "methods_and_checks": [{"for": ["Ti(NMe2)3(OtBu)", "Zr(NMe2)3(OtBu)", "Hf(NMe2)3(OtBu)"], "about": "Single points, in Gaussian bases, on PBE0-D3(BJ) structures, with shared vibrational and spin–orbit terms. CCSD(T) is in a triple-zeta basis, with MP2's correction to quadruple zeta. A member may never have been made. The check that follows covers only the members that are marked as within it. On 30 measured transition metals' bond enthalpies (nearly all to F, Cl or methyl, and none of them to Zr or Hf), ωB97M-V is off by a mean of 18 kJ/mol (4.8%), and passes the marks that were set beforehand."}, {"for": ["Si(NMe2)3(OtBu)"], "about": "Single points, in Gaussian bases, on PBE0-D3(BJ) structures, with shared vibrational and spin–orbit terms. CCSD(T) is in a triple-zeta basis, with MP2's correction to quadruple zeta. A member may never have been made. The check that follows covers only the members that are marked as within it. On 36 measured main-group bond enthalpies (nearly all to H, halogens or alkyls, and none of them to Ga or In), ωB97M-V is off by a mean of 10 kJ/mol (3.1%), and passes the marks that were set beforehand."}], "members": [{"member": "Ti(NMe2)3(OtBu)", "note": "ωB97M-V's reaction energy is 37 kJ/mol below CCSD(T)'s 483 (both electronic), so the main value is unsure.", "ωB97M-V": 435.1, "PBE0-D3(BJ)": 430.6, "r²SCAN-D4": 445.1, "ωB97M(2)": 461.8, "CCSD(T)": 472.4}, {"member": "Zr(NMe2)3(OtBu)", "ωB97M-V": 496.0, "PBE0-D3(BJ)": 472.9, "r²SCAN-D4": 467.6, "ωB97M(2)": 498.8, "CCSD(T)": 500.9}, {"member": "Hf(NMe2)3(OtBu)", "ωB97M-V": 519.6, "PBE0-D3(BJ)": 494.4, "r²SCAN-D4": 490.4, "ωB97M(2)": 522.7, "CCSD(T)": 529.0}, {"member": "Si(NMe2)3(OtBu)", "ωB97M-V": 518.1, "PBE0-D3(BJ)": 480.3, "r²SCAN-D4": 471.9, "ωB97M(2)": 513.9, "CCSD(T)": 516.6}], "agreement": {"margin": 4.0, "all methods": {"on_each_member's_sign": {"agree": 4, "disagree": 0}, "on_each_pair's_order": {"agree": 5, "disagree": 0, "too_close_to_tell": 1}}, "PBE0-D3(BJ) against ωB97M-V": {"on_each_member's_sign": {"agree": 4, "disagree": 0}, "on_each_pair's_order": {"agree": 5, "disagree": 0, "too_close_to_tell": 1}, "mean_difference": -22.7, "mean_absolute_difference_as_percent_of_the_mean_size": 4.6, "mean_absolute_difference_in_changes_between_members_as_percent_of_their_mean_size": 37.0}, "r²SCAN-D4 against ωB97M-V": {"on_each_member's_sign": {"agree": 4, "disagree": 0}, "on_each_pair's_order": {"agree": 5, "disagree": 0, "too_close_to_tell": 1}, "mean_difference": -23.5, "mean_absolute_difference_as_percent_of_the_mean_size": 5.8, "mean_absolute_difference_in_changes_between_members_as_percent_of_their_mean_size": 61.5}, "ωB97M(2) against ωB97M-V": {"on_each_member's_sign": {"agree": 4, "disagree": 0}, "on_each_pair's_order": {"agree": 5, "disagree": 0, "too_close_to_tell": 1}, "mean_difference": 7.1, "mean_absolute_difference_as_percent_of_the_mean_size": 1.9, "mean_absolute_difference_in_changes_between_members_as_percent_of_their_mean_size": 33.7}, "CCSD(T) against ωB97M-V": {"on_each_member's_sign": {"agree": 4, "disagree": 0}, "on_each_pair's_order": {"agree": 5, "disagree": 0, "too_close_to_tell": 1}, "mean_difference": 12.5, "mean_absolute_difference_as_percent_of_the_mean_size": 2.7, "mean_absolute_difference_in_changes_between_members_as_percent_of_their_mean_size": 43.9}}}, {"quantity": "the length of the bond that breaks, in Å", "methods_and_checks": ["Relaxed in PBE0-D3(BJ), in the DFT code. On 33 measured gas-phase bond lengths, PBE0-D3(BJ) is off by a mean of 0.009 Å (0.5%), and passes the marks that were set beforehand."], "members": [{"member": "Ti(NMe2)3(OtBu)", "PBE0-D3(BJ)": 1.802}, {"member": "Zr(NMe2)3(OtBu)", "PBE0-D3(BJ)": 1.941}, {"member": "Hf(NMe2)3(OtBu)", "PBE0-D3(BJ)": 1.927}, {"member": "Si(NMe2)3(OtBu)", "PBE0-D3(BJ)": 1.639}]}]}